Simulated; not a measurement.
{"formula": "MoRu3", "space_group": "Pmmn", "property": "Mössbauer parameters", "of": {"nucleus": "99Ru"}, "method": {"name": "r²SCAN", "program": "dft", "known_error": "In our tests its isomer shifts missed 11 measured ones by 0.06 mm/s on average, of a range of 1.9."}, "notes": ["The parameters are for atoms at rest. Velocities are for the γ ray of 89.4 keV. The coupling is eQVzz, for the excited level's tabulated quadrupole moment Q of +231 mb (Stone, IAEA, INDC(NDS)-0833, 2021). A site's number counts its element's sites in the structure's order.", "The isomer shift is against Ru metal, from the density at the nucleus by a straight line that is fitted to the measured shifts of 11 sites. Four of those are complex ions, which we calculated in salts of our own choice. We haven't compared this nucleus's calculated couplings with measured ones.", "Where the asymmetry is near 1, the signs and Vzz's axis say little."], "caution": "The crystal's structure or ground state is in some doubt; see the notes after the results.", "values": {"sites": {"Ru1": {"isomer_shift_mm_per_s": 0.06, "quadrupole_coupling_mm_per_s": -0.25, "Vzz_1e21_V_per_m2": -3.17, "asymmetry": 0.46, "Vzz_axis": "along a"}, "Ru2": {"isomer_shift_mm_per_s": 0.05, "quadrupole_coupling_mm_per_s": -0.16, "Vzz_1e21_V_per_m2": -2.01, "asymmetry": 0.85, "Vzz_axis": "along a"}}, "mean_isomer_shift_mm_per_s": 0.06}, "structure": {"origin_choice": 2, "cell": {"a": 4.322, "b": 5.464, "c": 4.737}, "sites": [["Mo", "2a", 0.25, 0.25, 0.1625], ["Ru", "2b", 0.25, 0.75, 0.1688], ["Ru", "4e", 0.25, 0.5008, 0.666]], "relaxed_in": "r²SCAN", "starting_structure": "a calculated one from the Alexandria database"}, "ground_state": {"method": "r²SCAN", "program": "dft", "energy_above_hull_meV_per_atom": 15, "magnetic_order": "none"}, "notes_on_the_results": {"notes": ["By Löwdin's projections, Ru1's d orbitals hold 7.21 electrons, and dxy + dx²−y² − (dxz + dyz)/2 − dz² is −0.01, with z along the axis of Vzz; Ru2's d orbitals hold 7.22 electrons, and dxy + dx²−y² − (dxz + dyz)/2 − dz² is +0.01, with z along the axis of Vzz. These counts move charge from anions to cations, so they compare only between sites with like neighbours, and to about 0.03 electron. A positive imbalance makes Vzz more positive, but uneven p orbitals, which aren't counted, often outweigh it.", "The remaining notes are on the crystal's structure and ground state.", "The crystal lies 15 meV per atom above another structure of this formula, one from the Materials Project in space group P6_3/mmc."]}, "run_times": {"this_property": ["r²SCAN single point with electric field gradients, 2 runs (8 atoms): 11 s (1,728 k-points) and 19 s (3,600 k-points) on 16 vCPUs (AMD EPYC).", "r²SCAN single point (8 atoms, 784 k-points): 44 s on 4 vCPUs (Intel Xeon).", "Together these used 11 vCPU-minutes."]}}